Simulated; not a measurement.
{"formula": "Ba4AgAuO6", "space_group": "Cmcm", "property": "point defect", "of": {"defect": "N on O's site", "site": ["O", "8e", 0.1538, 0, 0]}, "method": {"name": "HSE06 supercell at one k-point, with the atoms held where r²SCAN left them after a search in PBEsol, and corrected for its size", "program": "VASP 6.6.1, with our DFT code for the band gap and the permittivities, and pydefect 0.10.1 for the correction"}, "notes": ["Each charge's spin was chosen at a k-point that splits degenerate levels, and in PBEsol unless another came close there, so a higher one may be the true one. Only the nearest neighbours are listed, so longer bonds may be left out.", "The remaining notes are on the crystal's structure and ground state.", "r²SCAN puts Cu's and Ag's filled d levels too high, so such a compound's gap is typically 0.8 to 1.5 eV too narrow, and can close."], "caution": "Some of these results are doubtful; see the notes after them.", "structure": {"cell": {"a": 13.258, "b": 5.807, "c": 11.431}, "sites": [["Ag", "4c", 0, 0.4052, 0.25], ["Ba", "8e", 0.3536, 0, 0], ["Ba", "8g", 0.1457, 0.9338, 0.25], ["Au", "4a", 0, 0, 0], ["O", "8e", 0.1538, 0, 0], ["O", "8f", 0, 0.27, 0.6089], ["O", "8g", 0.1598, 0.4022, 0.25]], "relaxed_in": "r²SCAN", "starting_structure": "a measured one from the Crystallography Open Database"}, "values": {"host_band_gap_eV": 3.06, "stable_charges": [2, 1, 0, -1], "transition_levels": [{"charges": "+2/+1", "above_valence_band_eV": 0.06, "below_conduction_band_eV": 3.0}, {"charges": "+1/0", "above_valence_band_eV": 0.74, "below_conduction_band_eV": 2.32}, {"charges": "0/-1", "above_valence_band_eV": 1.44, "below_conduction_band_eV": 1.62}]}, "ground_state": {"method": "r²SCAN", "program": "our DFT code", "energy_above_hull_meV_per_atom": 0, "magnetic_order": "none"}, "notes_on_the_results": {"notes": ["Charges from +3 to −1 were calculated, in a supercell of 72 atoms whose images lie 10.9 Å apart. There, at one mean-value k-point, away from Γ, VASP relaxed 21 defect structures with PBEsol, and then, with r²SCAN, the best at each charge that the defect held. A relaxation stops, often at its first step in the second functional, once it is predicted to gain under 4 meV more in the first or 8 meV in the second, and that gain is counted. One that runs out of steps may have up to 50 meV left. The size correction (after Kumagai and Oba) uses a static permittivity of 12 to 20 by axis. Of three sites it is on the one that is lowest at a charge of −1, by 0.19 and 0.49 eV in PBEsol. Its other charges were started only there, and on another site its levels may differ.", "VASP then ran HSE06 on five of the defect's structures and on the perfect cell, with the atoms held. Those are the states that were stable in r²SCAN or might become so, and the hybrid hasn't tested any other charge. The valence-band top is the perfect cell's highest level, moved by r²SCAN's step from its k-point to the true top, and the gap of 3.1 eV is HSE06's by our DFT code. These values leave out spin–orbit coupling, which hardly changes the ground state's gap.", "As the Fermi level rises through the gap, the defect's charge goes from +2 to +1, then 0, then −1. (+2/+1) lies 0.06 eV above the valence-band top and 3.00 eV below the conduction-band bottom. (+1/0) lies 0.74 eV above the valence-band top and 2.32 eV below the conduction-band bottom. (0/−1) lies 1.44 eV above the valence-band top and 1.62 eV below the conduction-band bottom.", "Counting from the valence-band top, the study from r²SCAN's energies, in the same gap, has (+2/+1) at 0.38 eV; (+1/0) at 0.54 eV; (0/−1) at 1.47 eV.", "At a charge of −1, it has 1 Au at 2.04 Å and 5 Ba at 2.58 to 2.87 Å, where O had 1 Au at 2.04 Å and 5 Ba at 2.65 to 2.91 Å. At a charge of 0, with one unpaired electron and 84% of the atoms' spin on one N, it has 1 Au at 1.98 Å and 5 Ba at 2.76 to 2.95 Å, where O had 1 Au at 2.04 Å and 5 Ba at 2.65 to 2.91 Å. At a charge of +1, with two unpaired electrons and 68% of the atoms' spin on one N and two O, it has 1 O at 1.33 Å, 1 Au at 1.99 Å and 2 Ba at 2.86 Å, where O had 1 Au at 2.04 Å and 5 Ba at 2.65 to 2.91 Å (of which 3 Ba are now 2.96 to 3.26 Å away), and one O atom has moved 2.8 Å towards the defect's site. At a charge of +2, with one unpaired electron and 62% of the atoms' spin on one N and one O, it has 1 O at 1.32 Å, 1 Au at 1.99 Å and 2 Ba at 2.83 Å, where O had 1 Au at 2.04 Å and 5 Ba at 2.65 to 2.91 Å (of which 3 Ba are now 2.96 to 3.36 Å away), and lies 0.3 Å off the site, and one O atom has moved 2.7 Å towards the defect's site.", "At a charge of +2, HSE06 leaves a force of 1.1 eV/Å, net of any in the perfect cell, on an atom, so that state might gain up to some tenths of an eV by relaxing.", "That near the valence-band top, and at so high a charge, (+2/+1) may not lie in the gap at all, given the error of the correction for the cell's size.", "HSE06 often makes so wide a gap too narrow, by a few tenths of an eV or, in the widest, by over 2 eV, so levels may lie further from one edge or both than is given, and one just inside the true gap may be missed."], "on_the_method": {"known_error": "Only two deep acceptors' levels were checked, which were 0.06 and 0.13 eV deeper than measured."}}, "run_times": {"this_property": ["Our DFT code, r²SCAN single point (24 atoms, 24 k-points): 23 s on 4 vCPUs (AMD EPYC).", "Our DFT code, HSE06 single point with band energies (24 atoms, 24 k-points, bands at 5 k-points): 4.9 min on 16 vCPUs (AMD EPYC).", "Our DFT code, r²SCAN single point with band energies (24 atoms, 75 k-points, bands at 4 k-points): 11 s on 16 vCPUs (AMD EPYC).", "Our DFT code, r²SCAN DFPT Γ-point phonons, permittivity and Born charges with their ground state (24 atoms, 40 k-points, further k-points of its own for the field's response): 8.4 min on 16 vCPUs (Intel Xeon).", "pydefect, finite-size charge corrections, 26 runs: 2 to 4 s each on 4 vCPUs (AMD EPYC), summing to 71 s.", "Its runs, timed or not, include those on the perfect crystal, and the semilocal search for the defect's structures."]}}